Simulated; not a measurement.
{"formula": "RaSnTeO6", "space_group": "P312", "property": "electric field gradients and quadrupole couplings", "method": {"name": "r²SCAN", "program": "dft", "known_error": "In our tests on 74 crystals, 83 quadrupole couplings of various elements lay typically 10% from the measured ones, and within 25% four times in five, though small ones can be far off."}, "notes": ["The gradients are for atoms at rest. Vzz is the tensor's principal value of largest size. A coupling is the size of eQVzz/h, for the isotope's tabulated quadrupole moment Q (Stone, IAEA, INDC(NDS)-0833, 2021).", "Spin–orbit coupling is left out, which can move the gradients at and beside Sn and Te. In our tests it moved some heavy elements' by next to nothing, and Bi's in Bi₂Se₃ by over half.", "We haven't compared a gradient at Ra with measurement, so the known error doesn't cover it.", "The remaining notes are on the crystal's structure and ground state.", "Nearly all the compounds of Ra from which the hull is built are copies of like elements' compounds, so a missing competing phase is likelier than usual.", "The gap in r²SCAN is typically 20 to 30% too narrow, by our tests."], "values": {"sites": {"Ra": {"Vzz_1e21_V_per_m2": -28.9, "asymmetry": 0.0}, "Sn": {"Vzz_1e21_V_per_m2": 4.87, "asymmetry": 0.0}, "Te": {"Vzz_1e21_V_per_m2": 1.82, "asymmetry": 0.0}, "O": {"Vzz_1e21_V_per_m2": 10.3, "asymmetry": 0.64, "Vzz_axis": "at 17° to its shortest bond (to Te)", "isotope": "17O", "quadrupole_coupling_size_MHz": 6.39, "highest_NQR_line_MHz": 1.8}}}, "structure": {"cell": {"a": 5.367, "c": 5.964}, "sites": [["Ra", "1a", 0, 0, 0], ["Sn", "1d", "1/3", "2/3", 0.5], ["Te", "1f", "2/3", "1/3", 0.5], ["O", "6l", 0.3955, 0.0183, 0.6876]], "relaxed_in": "r²SCAN", "starting_structure": "a guess, made by putting other elements into another crystal's structure, with its cell estimated from like compounds, by learned potentials and a fit to DFT's volumes"}, "ground_state": {"method": "r²SCAN", "program": "dft", "energy_above_hull_meV_per_atom": 0, "magnetic_order": "none"}, "notes_on_the_results": {"notes": ["By Löwdin's projections, O's p orbital along the axis of Vzz holds 1.50 electrons, and the two across it 1.77 each on average. These counts move charge from anions to cations, so they compare only between sites with like neighbours, and to about 0.03 electron. In our tests such counts followed large changes of a gradient, but not always those of about 10%."]}, "run_times": {"this_property": ["r²SCAN single point with electric field gradients (9 atoms, 7×7×7 k-mesh): 20 s on 4 vCPUs (Intel Xeon).", "r²SCAN single point (9 atoms, 7×7×7 k-mesh): 34 s on 4 vCPUs (Intel Xeon).", "Together these used 3.6 vCPU-minutes."]}}